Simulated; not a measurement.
{"material": "amorphous SiO₂/largely crystalline HfO₂ with an oxide layer of Ho, at 10.9×10¹⁴ cations/cm²", "family": "thinner and thicker dipole layers between amorphous silica and largely crystalline hafnia", "design": {"dopant": "Ho", "codopant": null, "share": 50, "cations": 12}, "added_cations_1e14_per_cm2": {"Ho": 10.88}, "method": "Learned potentials made this structure. NEP89 quenched the two films, and PET-MAD relaxed them, and then, with every mass set to 25 u, melted the middle of the stack at 5000 K, held it at 3200 K for 4.5 ps, cooled it to 1400 K in 9 ps and then to 100 K, and relaxed it. r²SCAN in our DFT code at 500 eV (PAW, Γ point, dipole correction) then relaxed it for up to 12 steps, towards 0.12 eV/Å. Atoms tagged 0 stayed where the potentials put them, and those tagged 2 moved as one body. The undoped stacks' and crystalline oxides' values were calculated beforehand in our DFT code, with the same PAW files. A threshold shift is the vacuum step of a blank, which is the same stack with a layer of HfO₂, less this stack's. The learned potential is poor for open 4f shells, so it melted Y in place of Ho, and only the DFT relaxation tells the two apart. There Ho is trivalent, with its 4f electrons held in the core, so their levels are left out of the gap. The blank's layer has as many cations as this one. What HSE06 adds to the blank is taken from a blank with eight. No cell was tested for whether bonds still join the silica to the hafnia.", "check_against_measurements": "At this dose the method failed its check. With La, Al and Y, mean shifts from the blank were 0.37 V off, where predicting no shift gives 0.29, though the three came out in the measured order. From the stack with no layer, which wasn't the check's zero, they were 0.20 V off. The measured values were interpolated or scaled from other doses, and the other elements and quantities are unchecked at this one. No measured shift was compared for Ho.", "limits": "There is no silicon channel, gate metal or fixed charge, and the layer was put at the interface by hand. The potentials have no explicit long-range electrostatics. PET-MAD's energies favour large dipoles more than r²SCAN's do, so it probably exaggerates differences between layers. The slab's free faces can set its gap. The melt's height is fixed by an assumed volume for each oxide, which the added thickness mostly repeats.", "note": "This is one small glass. Its step scatters from glass to glass by 0.6 to 1.2 V, depending on the layer, so only the mean of many is a prediction. A state's shares are as our DFT code divides it among the atoms, and another division would give other shares.", "caution": "Some of these results are doubtful; see the notes after them.", "zero_of_the_shifts": "The blank only adds HfO₂ to HfO₂, which should shift nothing, yet its vacuum step lies 0.41 ± 0.05 V from that of the stack with no layer, for an unknown cause. So the zero of these shifts is unsure by about that much, and those from the blank were mostly more negative than the measured ones.", "threshold_shift_of_all_cells_V": {"mean": -0.715, "standard_error": 0.075, "cells": 128, "mean_from_the_stack_with_no_layer": -0.305}, "r2SCAN": {"vacuum_step_hafnia_less_silica_eV": -2.36, "slab_gap_eV": 3.658, "highest_filled_state_shares": {"Si": 0.02, "O": 0.94, "Hf": 0.0, "Ho": 0.03}, "lowest_empty_state_shares": {"Si": 0.0, "O": 0.39, "Hf": 0.61, "Ho": 0.0}, "threshold_shift_V": 0.635, "largest_force_left_eV_per_angstrom": 0.102, "dopants": {"Ho": {"effective_coordination_number": 5.11, "oxygen_bond_angstrom": 2.235, "share_of_its_oxygens_on_Si": 0.41, "share_of_its_oxygens_on_Hf": 0.44}}, "Si_O_Si_bridges": 41, "oxygens_on_one_Si": 14, "O_O_bonds": 0}, "structure_from_the_learned_potentials": {"cell_angstrom": [10.5, 10.5, 30.0], "elements": "Si Si O O O O Si Si O Si Si Si O O Si O O O O O Si Si Si O Si Si O O Si Si O Si O O O O O Si Si O O O O O O O O O O O Si O Si O O O Si O O O Si O O O O O O O O Si Si O O O O O O O O Hf Hf O Hf Hf O O Hf O O Hf Hf O O O Hf O O O O O O O Hf O O Hf Hf Hf Hf O O Hf Hf O O O Hf Hf O O O O O O Hf O O Hf Hf O O O O Hf O O Hf O O O Hf O Hf O Ho O Ho O Ho Ho O O O Ho Ho O Ho O O O O O O Ho Ho O O O Ho O Ho O O Ho", "tags": "010100010111011111010101011000001110111100011011101101011010000110011010122222112222222112211212121211111112222112212221112122121212211111221111111111111111111111111111111111", "positions_angstrom": [[0.085, 1.847, 6.076], [0.949, 8.041, 9.042], [5.733, 1.923, 8.739], [0.202, 4.441, 12.193], [9.48, 2.924, 5.445], [9.494, 8.159, 6.016], [8.336, 3.964, 6.072], [1.813, 9.273, 11.725], [6.788, 7.422, 5.786], [3.086, 3.186, 11.252], [6.972, 1.878, 9.78], [2.208, 1.182, 13.399], [6.843, 3.628, 5.497], [3.337, 9.429, 11.198], [4.548, 8.359, 11.075], [1.627, 2.873, 10.701], [5.8, 9.139, 11.67], [8.548, 8.22, 10.538], [8.656, 5.58, 5.968], [4.209, 7.117, 12.085], [0.212, 9.227, 6.367], [0.113, 3.269, 11.077], [4.4, 2.756, 8.344], [9.81, 2.071, 11.771], [8.275, 7.118, 6.448], [8.757, 6.974, 9.517], [0.96, 8.825, 10.45], [4.267, 8.167, 5.005], [3.259, 9.254, 5.755], [3.869, 7.798, 8.123], [1.657, 8.867, 5.644], [5.261, 3.991, 5.758], [7.875, 4.25, 12.66], [5.749, 5.17, 11.323], [9.885, 6.513, 17.809], [4.216, 2.88, 5.133], [1.372, 0.173, 12.421], [6.603, 10.41, 12.276], [4.625, 5.556, 12.407], [3.902, 3.174, 9.838], [1.594, 2.156, 5.527], [10.28, 0.24, 5.88], [2.362, 7.375, 8.551], [4.722, 7.941, 9.508], [1.773, 8.145, 12.87], [8.092, 7.309, 8.068], [8.379, 1.504, 9.056], [3.087, 0.254, 14.453], [7.162, 3.364, 10.304], [3.715, 9.208, 7.326], [7.286, 4.673, 11.2], [8.166, 5.685, 10.264], [5.203, 6.975, 5.684], [7.274, 7.013, 12.549], [8.313, 3.641, 7.652], [8.025, 9.664, 12.715], [8.338, 8.12, 12.151], [0.012, 2.103, 7.678], [10.363, 6.848, 9.204], [4.516, 6.73, 7.124], [3.172, 1.799, 5.804], [5.078, 5.465, 5.058], [3.427, 1.845, 7.415], [3.325, 4.618, 12.002], [9.949, 3.687, 9.669], [3.462, 0.288, 5.248], [4.916, 3.97, 7.371], [6.018, 0.607, 13.579], [6.737, 0.901, 11.025], [9.313, 2.744, 8.546], [6.303, 4.184, 17.087], [0.502, 9.185, 7.986], [0.716, 5.985, 20.859], [4.262, 4.398, 23.182], [1.785, 2.643, 24.94], [4.594, 6.148, 24.994], [9.844, 2.641, 24.995], [1.785, 6.145, 24.941], [5.575, 7.733, 17.982], [9.579, 6.308, 19.803], [3.151, 9.645, 23.467], [7.034, 9.646, 24.939], [5.739, 7.894, 24.569], [0.488, 4.39, 24.57], [4.262, 0.896, 23.183], [1.734, 7.896, 22.981], [0.487, 7.891, 24.568], [0.851, 8.399, 15.662], [7.958, 7.676, 15.191], [0.49, 0.891, 24.57], [8.402, 9.644, 23.467], [8.191, 7.808, 19.437], [8.176, 6.117, 21.373], [9.514, 0.892, 23.182], [4.258, 2.574, 18.956], [6.984, 7.891, 22.982], [5.81, 6.077, 20.238], [1.785, 9.643, 24.94], [0.711, 10.155, 17.867], [7.036, 6.146, 24.941], [8.948, 1.025, 15.038], [3.757, 2.455, 16.91], [6.874, 4.299, 20.692], [5.637, 2.691, 20.825], [2.59, 9.726, 21.305], [1.989, 7.813, 20.88], [2.089, 4.443, 20.891], [3.15, 6.147, 23.467], [5.737, 0.894, 24.569], [4.593, 9.644, 24.994], [7.032, 2.643, 24.939], [4.723, 9.539, 18.24], [1.466, 8.33, 17.572], [9.845, 6.142, 24.992], [1.734, 4.394, 22.984], [5.772, 10.412, 16.734], [8.401, 2.641, 23.468], [8.401, 6.142, 23.467], [4.591, 2.648, 24.995], [8.027, 9.645, 21.332], [2.972, 2.622, 21.368], [3.235, 8.067, 19.281], [9.512, 4.39, 23.183], [8.164, 2.669, 21.314], [3.151, 2.646, 23.467], [6.984, 0.893, 22.983], [10.398, 0.801, 20.414], [5.736, 4.395, 24.57], [9.424, 2.502, 19.708], [6.981, 4.396, 22.984], [7.924, 0.978, 19.26], [1.734, 0.896, 22.982], [9.512, 7.893, 23.18], [6.822, 7.851, 20.91], [0.702, 3.243, 20.167], [3.164, 6.217, 21.34], [6.588, 0.766, 20.755], [8.69, 4.48, 19.434], [4.263, 7.896, 23.18], [9.844, 9.642, 24.994], [1.8, 1.034, 20.803], [0.463, 8.134, 19.6], [4.225, 6.302, 18.699], [5.64, 9.334, 20.347], [4.937, 1.254, 15.258], [1.234, 2.056, 14.368], [7.843, 1.08, 16.88], [2.571, 1.401, 18.995], [9.508, 2.801, 13.68], [3.023, 4.757, 15.979], [5.204, 0.839, 19.154], [6.444, 2.874, 16.12], [2.334, 6.191, 14.603], [7.368, 5.746, 14.23], [7.684, 7.501, 17.226], [6.234, 3.646, 18.634], [9.809, 4.546, 16.866], [5.098, 5.352, 13.947], [9.696, 7.851, 13.012], [9.581, 2.383, 17.681], [7.508, 5.202, 16.705], [8.596, 9.523, 17.156], [3.434, 4.452, 19.34], [0.559, 6.163, 13.368], [9.335, 9.298, 14.81], [2.636, 6.442, 17.421], [9.613, 4.89, 14.754], [3.283, 2.081, 12.494], [1.513, 1.611, 16.896], [1.291, 3.746, 16.744], [2.846, 8.314, 14.697], [4.959, 5.136, 17.052], [3.182, 9.246, 16.927], [9.414, 9.729, 19.235]]}, "structure_after_r2SCAN": {"cell_angstrom": [10.5, 10.5, 30.0], "elements": "Si Si O O O O Si Si O Si Si Si O O Si O O O O O Si Si Si O Si Si O O Si Si O Si O O O O O Si Si O O O O O O O O O O O Si O Si O O O Si O O O Si O O O O O O O O Si Si O O O O O O O O Hf Hf O Hf Hf O O Hf O O Hf Hf O O O Hf O O O O O O O Hf O O Hf Hf Hf Hf O O Hf Hf O O O Hf Hf O O O O O O Hf O O Hf Hf O O O O Hf O O Hf O O O Hf O Hf O Ho O Ho O Ho Ho O O O Ho Ho O Ho O O O O O O Ho Ho O O O Ho O Ho O O Ho", "tags": "010100010111011111010101011000001110111100011011101101011010000110011010122222112222222112211212121211111112222112212221112122121212211111221111111111111111111111111111111111", "positions_angstrom": [[0.085, 1.847, 6.076], [0.969, 8.069, 9.044], [5.733, 1.923, 8.739], [0.182, 4.596, 12.081], [9.48, 2.924, 5.445], [9.494, 8.159, 6.016], [8.336, 3.964, 6.072], [1.834, 9.493, 11.63], [6.788, 7.422, 5.786], [3.099, 3.338, 11.214], [6.953, 2.012, 9.781], [2.244, 1.343, 13.304], [6.843, 3.628, 5.497], [3.334, 9.626, 11.04], [4.538, 8.545, 11.006], [1.64, 2.938, 10.728], [5.758, 9.357, 11.642], [8.551, 8.38, 10.438], [8.656, 5.58, 5.968], [4.168, 7.316, 12.012], [0.212, 9.227, 6.367], [0.121, 3.37, 11.023], [4.4, 2.756, 8.344], [9.781, 2.233, 11.769], [8.275, 7.118, 6.448], [8.772, 7.064, 9.508], [0.965, 8.903, 10.426], [4.267, 8.167, 5.005], [3.259, 9.254, 5.755], [3.869, 7.798, 8.123], [1.657, 8.867, 5.644], [5.261, 3.991, 5.758], [7.767, 4.405, 12.638], [5.716, 5.347, 11.291], [9.761, 7.062, 17.597], [4.216, 2.88, 5.133], [1.398, 0.434, 12.254], [6.561, 10.614, 12.271], [4.557, 5.759, 12.326], [3.91, 3.251, 9.814], [1.594, 2.156, 5.527], [10.28, 0.24, 5.88], [2.362, 7.375, 8.551], [4.749, 8.016, 9.483], [1.78, 8.432, 12.823], [8.092, 7.309, 8.068], [8.373, 1.558, 9.138], [3.168, 0.375, 14.251], [7.11, 3.536, 10.209], [3.715, 9.208, 7.326], [7.234, 4.81, 11.15], [8.196, 5.806, 10.308], [5.203, 6.975, 5.684], [7.258, 7.254, 12.431], [8.313, 3.641, 7.652], [8.014, 9.903, 12.597], [8.33, 8.361, 12.047], [0.012, 2.103, 7.678], [10.38, 6.885, 9.255], [4.516, 6.73, 7.124], [3.172, 1.799, 5.804], [5.078, 5.465, 5.058], [3.427, 1.845, 7.415], [3.276, 4.814, 11.892], [9.977, 3.746, 9.604], [3.462, 0.288, 5.248], [4.916, 3.97, 7.371], [6.064, 0.792, 13.618], [6.648, 1.182, 11.104], [9.313, 2.744, 8.546], [6.274, 4.664, 16.864], [0.502, 9.185, 7.986], [0.578, 6.61, 20.579], [4.063, 5.04, 22.929], [1.587, 3.284, 24.687], [4.396, 6.789, 24.741], [9.645, 3.282, 24.742], [1.587, 6.787, 24.688], [5.47, 8.372, 17.693], [9.419, 6.914, 19.563], [2.953, 10.286, 23.214], [6.836, 10.288, 24.686], [5.541, 8.535, 24.316], [0.289, 5.032, 24.317], [4.063, 1.537, 22.93], [1.535, 8.537, 22.728], [0.288, 8.533, 24.316], [0.775, 8.953, 15.549], [7.876, 8.067, 14.984], [0.291, 1.532, 24.317], [8.204, 10.285, 23.214], [8.046, 8.416, 19.197], [7.995, 6.756, 21.139], [9.315, 1.534, 22.929], [4.101, 3.21, 18.703], [6.786, 8.533, 22.729], [5.677, 6.696, 19.912], [1.587, 10.285, 24.687], [0.497, 10.823, 17.662], [6.837, 6.788, 24.688], [8.954, 1.407, 14.841], [3.7, 2.99, 16.67], [6.714, 4.922, 20.422], [5.454, 3.354, 20.617], [2.42, 10.36, 21.031], [1.832, 8.426, 20.635], [1.942, 5.07, 20.617], [2.952, 6.789, 23.214], [5.538, 1.535, 24.316], [4.395, 10.286, 24.741], [6.833, 3.285, 24.686], [4.656, 10.209, 18.019], [1.368, 9.084, 17.444], [9.646, 6.783, 24.739], [1.536, 5.036, 22.731], [5.706, 11.034, 16.568], [8.202, 3.283, 23.215], [8.203, 6.784, 23.214], [4.393, 3.289, 24.742], [7.852, 10.278, 21.079], [2.801, 3.268, 21.123], [3.008, 8.543, 19.0], [9.313, 5.031, 22.93], [7.971, 3.233, 21.041], [2.953, 3.288, 23.214], [6.785, 1.535, 22.73], [10.214, 1.414, 20.164], [5.538, 5.037, 24.318], [9.261, 3.105, 19.419], [6.783, 5.037, 22.731], [7.776, 1.568, 18.965], [1.536, 1.538, 22.729], [9.314, 8.534, 22.927], [6.66, 8.47, 20.644], [0.536, 3.85, 19.929], [2.989, 6.83, 21.141], [6.462, 1.453, 20.502], [8.55, 5.091, 19.24], [4.064, 8.538, 22.928], [9.645, 10.283, 24.741], [1.609, 1.681, 20.542], [0.298, 8.787, 19.378], [4.146, 6.928, 18.308], [5.482, 9.941, 20.075], [4.822, 1.699, 15.008], [1.33, 2.232, 14.324], [7.78, 1.589, 16.586], [2.422, 2.054, 18.766], [9.442, 3.155, 13.569], [3.057, 5.195, 15.691], [5.056, 1.498, 18.97], [6.402, 3.369, 15.879], [2.148, 6.439, 14.339], [7.328, 6.053, 14.113], [7.568, 8.001, 16.998], [6.163, 4.164, 18.418], [9.803, 5.116, 16.615], [4.985, 5.57, 13.887], [9.684, 8.143, 12.912], [9.424, 3.017, 17.4], [7.482, 5.688, 16.515], [8.468, 10.003, 16.919], [3.244, 5.124, 19.018], [0.496, 6.438, 13.077], [9.282, 9.682, 14.638], [2.827, 7.242, 16.789], [9.531, 5.314, 14.529], [3.369, 2.301, 12.506], [1.45, 2.148, 16.662], [1.269, 4.294, 16.504], [2.72, 8.541, 14.7], [4.942, 5.635, 16.821], [3.006, 10.127, 16.884], [9.218, 10.325, 19.005]]}, "notes_on_the_results": {"known_limit": "Where our DFT code holds a lanthanide's 4f shell in the core, it uses pslibrary's PAW files with an added f projector. That projector was set by agreement with VASP, so a repeat in VASP isn't wholly independent. "}, "run_times": ["melt and quench of 2 cells with the learned potential PET-MAD, 64 runs (174 atoms): 2,765 to 5,926 s each on 4 vCPUs (AMD EPYC, Intel Xeon).", "r²SCAN relaxation in our DFT code, 128 runs (174 atoms): 174 to 1,104 s each on 16 vCPUs (AMD EPYC, Intel Xeon).", "HSE06 single point in our DFT code, 4 runs (174 atoms): 585 to 1,023 s each on 16 vCPUs (AMD EPYC, Intel Xeon)."]}